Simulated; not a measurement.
{"material": "amorphous Si₇₆Al₂₄ oxynitride with 5% N", "nominal_atomic_percent": {"Al": 8.47, "N": 3.24, "O": 61.48, "Si": 26.82}, "how_its_cells_were_made": "The learned potential PET-MAD-S 1.6 cooled 6 melts of about 102 atoms (starting temperature 4200 to 4500 K) at 93 to 99 K/ps, with its pressure corrected to DFT's, to 45% of their starting temperature, and then to 300 K in a few ps. VASP, in r²SCAN+rVV10 without spin, then relaxed each glass's atoms and volume at 0 K. Springs kept the hot anions from pairing. So fast a quench leaves more disorder than a real glass has, and the composition may really crystallise or unmix.", "cell": "Number 2 of 6. One cell's values scatter about the glass's.", "atoms_in_the_cell": {"Al": 8, "N": 4, "O": 60, "Si": 27}, "structure": {"method": "A learned potential's quench, last relaxed in r²SCAN+rVV10 by our DFT code.", "cubic_cell_side_angstrom": 11.107, "positions_angstrom": {"Al": [[3.27, 3.62, 3.71], [4.28, 10.78, 7.73], [8.03, 0.38, 10.15], [8.29, 6.63, 0.69], [10.48, 3.44, 1.98], [3.74, 2.85, 8.1], [9.34, 10.67, 2.86], [1.26, 2.27, 10.04]], "N": [[3.66, 8.99, 3.42], [2.45, 2.83, 5.17], [3.05, 4.35, 7.39], [8.96, 3.76, 3.06]], "O": [[0.88, 5.15, 5.73], [9.89, 3.14, 0.37], [1.47, 7.25, 3.19], [10.84, 5.21, 2.33], [7.36, 3.34, 7.61], [8.61, 1.14, 2.63], [3.67, 2.55, 2.41], [9.27, 4.3, 9.09], [1.83, 6.0, 0.88], [5.83, 9.11, 1.84], [6.36, 2.51, 2.53], [0.37, 9.18, 10.83], [3.61, 1.35, 7.15], [5.05, 1.64, 0.43], [4.74, 4.43, 4.14], [10.45, 6.93, 6.9], [7.38, 7.97, 0.13], [9.61, 9.41, 6.78], [9.79, 8.16, 9.12], [5.42, 6.87, 3.16], [5.33, 2.47, 9.0], [3.27, 9.47, 7.53], [7.34, 0.71, 8.58], [4.99, 6.36, 7.95], [6.69, 8.31, 6.93], [2.1, 4.69, 3.11], [0.79, 8.93, 7.84], [8.29, 6.39, 2.42], [1.82, 8.54, 5.46], [10.82, 10.85, 1.73], [0.43, 1.32, 8.86], [7.75, 2.48, 10.19], [9.81, 6.09, 4.53], [9.45, 4.54, 6.51], [0.6, 3.03, 7.08], [1.27, 0.62, 6.37], [6.13, 9.05, 4.49], [9.86, 0.94, 6.73], [5.52, 10.65, 6.61], [8.44, 9.49, 2.05], [2.2, 0.03, 2.47], [10.07, 10.66, 4.42], [3.14, 5.66, 9.7], [3.55, 6.69, 4.86], [6.08, 6.11, 5.6], [7.93, 4.99, 0.11], [4.83, 0.28, 2.72], [0.73, 6.64, 9.77], [4.51, 11.09, 9.44], [1.18, 3.97, 10.39], [9.97, 7.05, 0.42], [3.31, 0.21, 4.81], [2.46, 6.97, 7.47], [7.05, 10.65, 0.13], [0.55, 2.24, 2.41], [3.06, 2.2, 9.71], [1.06, 0.83, 0.17], [9.68, 0.07, 10.4], [7.8, 10.63, 5.63], [7.57, 5.97, 7.76]], "Si": [[1.33, 5.84, 2.39], [3.51, 10.68, 3.36], [4.97, 1.74, 2.06], [0.2, 1.46, 7.27], [1.7, 5.51, 10.45], [2.61, 7.86, 4.22], [7.92, 2.52, 2.8], [9.31, 5.46, 3.15], [10.76, 7.73, 10.35], [7.2, 9.29, 1.01], [6.54, 9.64, 5.94], [8.42, 4.6, 7.74], [6.31, 6.74, 7.07], [4.96, 5.97, 4.43], [0.99, 0.83, 1.88], [10.41, 8.35, 7.64], [2.62, 1.28, 5.77], [5.32, 8.49, 3.21], [9.39, 10.71, 5.87], [4.47, 1.41, 10.1], [6.98, 2.25, 8.71], [10.95, 10.65, 0.03], [1.75, 3.91, 6.3], [3.44, 5.88, 8.1], [2.13, 8.5, 7.06], [10.46, 5.67, 5.93], [8.75, 3.82, 10.56]]}}, "density": {"method": "The volume that VASP's r²SCAN+rVV10 gave after the learned potential's quench.", "known_error": "It was 4% from the measured density (root mean square) in 45 oxide glasses and dense films.", "g_per_cm3": 2.41}, "thermal_conductivity": {"method": "Calculated by the harmonic theory of Allen and Feldman, in r²SCAN+rVV10 without spin, by our plane-wave PAW DFT code. That relaxed the cell's atoms again at its volume, to 0.003 eV/Å, and found its force constants by perturbation theory, at 500 eV and Γ. They were interpolated to 4×4×4 wavevectors, with the long-ranged forces of the Born charges. A mode's diffusivity sums its couplings to the others by the heat flux, and we gave that sum's delta function a Gaussian's standard deviation of 1.5 meV, which is four spacings of the lower half of the modes. The modes have Bose–Einstein statistics, and the structure is frozen at every temperature. Anharmonicity, the long free paths of sound waves, any electrons' heat and a film's interfaces are left out.", "known_error": "It usually reads low, and it failed its check on films. For about 55 bulk oxide glasses at room temperature, it gave a median 0.8 of the measured value, and 0.65 to 1.1 for eight in ten. About a quarter of those were measured as diffusivities, which we multiplied by our own heat capacities. For 19 oxide and nitride films the median was 0.8 too, but that range was 0.5 to 1.6, and it predicted the changes between one laboratory's films no better than assuming none. In–Zn and In–Ga–Zn oxides read 0.45 to 0.75, and no oxide of Hf or Zr could be checked. Other temperatures are nearly unchecked, and the cold values can be much lower still, as Si₃N₄'s was at 100 K.", "at_300_k_w_per_m_k": 0.984, "along_x_y_and_z_at_300_k_w_per_m_k": [0.952, 0.996, 1.0], "by_temperature_w_per_m_k": {"100 K": 0.477, "150 K": 0.673, "200 K": 0.81, "250 K": 0.909, "300 K": 0.984, "400 K": 1.09, "500 K": 1.15, "600 K": 1.19}}, "dielectric_response": {"method": "Perturbation theory in r²SCAN+rVV10 by our DFT code, on a shifted 2×2×2 mesh, with the ions' part from the harmonic modes at Γ. One soft mode can dominate that part in a cell.", "known_error": "These weren't themselves checked against measurements. In 356 oxide cells both constants were a median 2% above those of a method in VASP, whose static constant erred by about 25% against measured oxides. That one was 1.6 to 1.8 times too high for five of nine films with much La or Zr, and only 0.4 to 0.6 of the four highest measured constants, those of Nb₂O₅, SrTa₂O₆, LaLuO₃ and a bismuth borate.", "electronic_dielectric_constant": 2.36, "static_dielectric_constant": 4.68, "mean_born_charges_e": {"Al": 2.65, "N": -1.95, "O": -1.65, "Si": 3.18}}, "run_times": ["r²SCAN+rVV10 relaxation, perturbation theory with a field and Allen–Feldman sums in our DFT code (99 atoms): 363 s on 16 vCPUs (AMD EPYC)."]}